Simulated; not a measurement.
{"formula": "Pd2Te3", "space_group": "R-3m", "property": "electric field gradients and quadrupole couplings", "method": {"name": "r²SCAN+rVV10", "program": "our DFT code", "known_error": "In our tests on 74 crystals, 83 quadrupole couplings of various elements lay typically 10% from the measured ones, and within 25% four times in five, though small ones can be far off."}, "notes": ["The gradients are for atoms at rest. Vzz is the tensor's principal value of largest size. A coupling is the size of eQVzz/h, for the isotope's tabulated quadrupole moment Q (Stone, IAEA, INDC(NDS)-0833, 2021). A site's number counts its element's sites in the structure's order.", "Spin–orbit coupling is left out, which can move the gradients at and beside Te. In our tests it moved some heavy elements' by next to nothing, and Bi's in Bi₂Se₃ by over half.", "The gradient at Pd is what is left of large parts that cancel. In our repeats of gradients over 0.3 × 10²¹ V/m² that passed our other checks, our DFT code's and VASP's sizes differed by over a quarter at 3 of 36 sites of Pd and 12 of 55 of Pt."], "caution": "Some of these results are doubtful; see the notes after them.", "structure": {"cell": {"a": 3.995, "c": 25.081}, "sites": [["Pd", "6c", 0, 0, 0.3991], ["Te", "3a", 0, 0, 0], ["Te", "6c", 0, 0, 0.2138]], "relaxed_in": "r²SCAN+rVV10", "starting_structure": "a calculated one from the Alexandria database"}, "values": {"sites": {"Pd": {"Vzz_1e21_V_per_m2": 0.84, "asymmetry": 0.0, "Vzz_axis": "along c", "isotope": "105Pd", "quadrupole_coupling_size_MHz": 13.4, "highest_NQR_line_MHz": 4.02}, "Te1": {"Vzz_1e21_V_per_m2": 8.74, "asymmetry": 0.0}, "Te2": {"Vzz_1e21_V_per_m2": null}}}, "ground_state": {"method": "r²SCAN+rVV10", "program": "our DFT code", "energy_above_hull_meV_per_atom": 48, "magnetic_order": "none"}, "notes_on_the_results": {"notes": ["In 10²¹ V/m², Vzz comes out as +0.51 (asymmetry 0.00) at Te2. That isn't given as a value, since it changes much with the k-points.", "By Löwdin's projections, Pd's d orbitals hold 9.25 electrons, and dxy + dx²−y² − (dxz + dyz)/2 − dz² is −0.02, with z along the axis of Vzz. These counts move charge from anions to cations, so they compare only between sites with like neighbours, and to about 0.03 electron. A positive imbalance makes Vzz more positive, but uneven p orbitals, which aren't counted, often outweigh it.", "At Te1, a coarser mesh of k-points may change the gradient by up to a quarter, or by 0.04 × 10²¹ V/m² where it is small.", "The remaining notes are on the crystal's structure and ground state.", "Another structure of this formula, one from OQMD in space group P-3m1, lies 36 meV per atom below the crystal."]}, "run_times": {"this_property": ["Our DFT code, r²SCAN+rVV10 single point with electric field gradients, 2 runs (5 atoms): 8 s (4,096 k-points) and 15 s (2,000 k-points) on 16 vCPUs.", "Our DFT code, r²SCAN+rVV10 single point (5 atoms, 800 k-points): 30 s on 4 vCPUs (Intel Xeon).", "Together these used 8.1 vCPU-minutes."]}}